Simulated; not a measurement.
{"material": "amorphous Y₀.₈Ga₀.₂O₁.₅ on GaN", "family": "amorphous insulators on GaN and silicon carbide", "design": {"channel": "GaN", "host": "Y", "guest": "Ga", "share": 0.2, "nitrogen": 0}, "what": "one periodic stack of amorphous Y₀.₈Ga₀.₂O₁.₅ and GaN(0001), with two interfaces", "formula": "Ga129Y35H18N120O75", "method": "Quenched from the melt with the learned potential PET-MAD, and partly relaxed in r²SCAN with the channel's inner planes held. The barriers use this stack's line-up, HSE06 edges for the channel, and dielectric-dependent PBE0 edges for the vibrating glass. The channel is two mirrored halves, whose backs are capped with hydrogen and face each other across a gap.", "check_against_measurements": {"summary": "Barriers for holes were compared with 18 photoemission values from three groups, mostly of simple oxides on GaN. A change of insulator within one group's values was 0.63 eV off, against 1.03 eV for predicting no change, but among the metal oxides alone it was hardly better than predicting no change. Barriers for electrons failed the same check (1.6 eV off, no better than no change), and oxynitrides, the interface's own dipole and the other properties are unchecked.", "properties": {"barrier for holes": {"bar": "missed, with an error in a change of 0.63 eV, where 0.5 was allowed and predicting no change gives 1.03", "least_change_taken_as_resolved": "0.65 eV"}}, "failed": {"barrier for electrons": "an error in a change of 1.63 eV, against a bar of 0.50 and 1.60 for predicting no change"}}, "known_limit": "Against 12 measured cases on GaN and SiC, ten of this method's conduction edges were within about 0.8 eV, as often high as low. MgO's was about 3 eV too low, and that of an oxide of Al and Ti 1.5 eV too high. So a change in the barrier for electrons between insulators was no better than predicting none.", "caveats": ["By our own rule, a cell is partly crystallised if its cations' strongest Bragg peak is over half a perfect crystal's. Glassy ones have 0.15 to 0.4 of it, and some lie between.", "The hybrid's gaps of these glasses can miss those of real films by about 2 eV either way. Silica's is 9.9 eV against a measured 8.9 (Afanas'ev and Stesmans, 2000), and MgO's barriers on GaN are 2.3 eV for holes and 0.1 for electrons, against a measured 1.2 and 2.8 (Supardan and colleagues, 2019)."], "quench_ps": 13.8, "partly_crystallised": false, "strongest_bragg_peak_of_the_cations": 0.24, "barriers_ev": {"electrons": 1.271, "holes": 1.109}, "r2scan_gap_at_one_k_point_ev": 1.668, "largest_force_left_ev_angstrom": 0.091, "structure_from_learned_potential": {"lattice_angstrom": [[9.567, 5.524, 0.0], [-9.567, 5.524, 0.0], [0.0, 0.0, 47.695]], "sites_fractional": [["Ga", 0.0048, 0.507, 0.5881], ["Ga", 0.1642, 0.8296, 0.5895], ["Ga", 0.0057, 0.0024, 0.5895], ["Ga", 0.1696, 0.3372, 0.589], ["Ga", 0.3335, 0.6704, 0.5863], ["Ga", 0.3429, 0.1737, 0.5886], ["Ga", 0.506, 0.5027, 0.5858], ["Ga", 0.6706, 0.8374, 0.5891], ["Ga", 0.5032, 0.0102, 0.5898], ["Ga", 0.6728, 0.3383, 0.5881], ["Ga", 0.8347, 0.6711, 0.5884], ["Ga", 0.8346, 0.1701, 0.5893], ["N", 0.1668, 0.6689, 0.5736], ["N", 0.3323, 0.0005, 0.576], ["N", 0.1727, 0.1719, 0.5757], ["N", 0.3358, 0.5027, 0.5747], ["N", 0.504, 0.8408, 0.5759], ["N", 0.5064, 0.3349, 0.5736], ["N", 0.6703, 0.6733, 0.5741], ["N", 0.838, 0.0045, 0.5762], ["N", 0.67, 0.1695, 0.5747], ["N", 0.838, 0.5057, 0.5749], ["N", 0.0018, 0.8363, 0.5749], ["N", 0.0026, 0.3372, 0.5757], ["Ga", 0.166, 0.6671, 0.5333], ["Ga", 0.333, 0.9996, 0.5346], ["Ga", 0.1675, 0.1672, 0.5345], ["Ga", 0.3332, 0.4999, 0.5337], ["Ga", 0.5012, 0.8351, 0.5344], ["Ga", 0.5007, 0.3327, 0.5333], ["Ga", 0.6678, 0.6681, 0.5336], ["Ga", 0.8342, 0.0006, 0.5346], ["Ga", 0.667, 0.1666, 0.534], ["Ga", 0.8339, 0.5008, 0.534], ["Ga", 0.0004, 0.8338, 0.5342], ["Ga", 0.0003, 0.3338, 0.5343], ["N", 0.0, 0.5, 0.5204], ["N", 0.1667, 0.8333, 0.5204], ["N", 0.0, 0.0, 0.5204], ["N", 0.1667, 0.3333, 0.5204], ["N", 0.3333, 0.6667, 0.5204], ["N", 0.3333, 0.1667, 0.5204], ["N", 0.5, 0.5, 0.5204], ["N", 0.6667, 0.8333, 0.5204], ["N", 0.5, 0.0, 0.5204], ["N", 0.6667, 0.3333, 0.5204], ["N", 0.8333, 0.6667, 0.5204], ["N", 0.8333, 0.1667, 0.5204], ["Ga", 0.0, 0.5, 0.4794], ["Ga", 0.1667, 0.8333, 0.4794], ["Ga", 0.0, 0.0, 0.4794], ["Ga", 0.1667, 0.3333, 0.4794], ["Ga", 0.3333, 0.6667, 0.4794], ["Ga", 0.3333, 0.1667, 0.4794], ["Ga", 0.5, 0.5, 0.4794], ["Ga", 0.6667, 0.8333, 0.4794], ["Ga", 0.5, 0.0, 0.4794], ["Ga", 0.6667, 0.3333, 0.4794], ["Ga", 0.8333, 0.6667, 0.4794], ["Ga", 0.8333, 0.1667, 0.4794], ["N", 0.1667, 0.6667, 0.4659], ["N", 0.3333, 1.0, 0.4659], ["N", 0.1667, 0.1667, 0.4659], ["N", 0.3333, 0.5, 0.4659], ["N", 0.5, 0.8333, 0.4659], ["N", 0.5, 0.3333, 0.4659], ["N", 0.6667, 0.6667, 0.4659], ["N", 0.8333, 1.0, 0.4659], ["N", 0.6667, 0.1667, 0.4659], ["N", 0.8333, 0.5, 0.4659], ["N", 0.0, 0.8333, 0.4659], ["N", 1.0, 0.3333, 0.4659], ["Ga", 0.1667, 0.6667, 0.4249], ["Ga", 0.3333, 1.0, 0.4249], ["Ga", 0.1667, 0.1667, 0.4249], ["Ga", 0.3333, 0.5, 0.4249], ["Ga", 0.5, 0.8333, 0.4249], ["Ga", 0.5, 0.3333, 0.4249], ["Ga", 0.6667, 0.6667, 0.4249], ["Ga", 0.8333, 1.0, 0.4249], ["Ga", 0.6667, 0.1667, 0.4249], ["Ga", 0.8333, 0.5, 0.4249], ["Ga", 0.0, 0.8333, 0.4249], ["Ga", 1.0, 0.3333, 0.4249], ["N", 0.0, 0.5, 0.4115], ["N", 0.1667, 0.8333, 0.4115], ["N", 0.0, 0.0, 0.4115], ["N", 0.1667, 0.3333, 0.4115], ["N", 0.3333, 0.6667, 0.4115], ["N", 0.3333, 0.1667, 0.4115], ["N", 0.5, 0.5, 0.4115], ["N", 0.6667, 0.8333, 0.4115], ["N", 0.5, 0.0, 0.4115], ["N", 0.6667, 0.3333, 0.4115], ["N", 0.8333, 0.6667, 0.4115], ["N", 0.8333, 0.1667, 0.4115], ["Ga", 0.0, 0.5, 0.3705], ["Ga", 0.1667, 0.8333, 0.3705], ["Ga", 0.0, 0.0, 0.3705], ["Ga", 0.1667, 0.3333, 0.3705], ["Ga", 0.3333, 0.6667, 0.3705], ["Ga", 0.3333, 0.1667, 0.3705], ["Ga", 0.5, 0.5, 0.3705], ["Ga", 0.6667, 0.8333, 0.3705], ["Ga", 0.5, 0.0, 0.3705], ["Ga", 0.6667, 0.3333, 0.3705], ["Ga", 0.8333, 0.6667, 0.3705], ["Ga", 0.8333, 0.1667, 0.3705], ["N", 0.1667, 0.6667, 0.357], ["N", 0.3333, 1.0, 0.357], ["N", 0.1667, 0.1667, 0.357], ["N", 0.3333, 0.5, 0.357], ["N", 0.5, 0.8333, 0.357], ["N", 0.5, 0.3333, 0.357], ["N", 0.6667, 0.6667, 0.357], ["N", 0.8333, 1.0, 0.357], ["N", 0.6667, 0.1667, 0.357], ["N", 0.8333, 0.5, 0.357], ["N", 0.0, 0.8333, 0.357], ["N", 1.0, 0.3333, 0.357], ["H", 0.3333, 1.0, 0.3356], ["H", 0.1667, 0.1667, 0.3356], ["H", 0.3333, 0.5, 0.3356], ["H", 0.5, 0.8333, 0.3356], ["H", 0.6667, 0.6667, 0.3356], ["H", 0.6667, 0.1667, 0.3356], ["H", 0.8333, 0.5, 0.3356], ["H", 0.0, 0.8333, 0.3356], ["H", 1.0, 0.3333, 0.3356], ["Ga", 0.0009, 0.4957, 0.0001], ["Ga", 0.1628, 0.8249, 0.0008], ["Ga", 0.9956, 0.9892, 0.9978], ["Ga", 0.1843, 0.3429, 0.0017], ["Ga", 0.3389, 0.6685, 0.9986], ["Ga", 0.3332, 0.1632, 1.0], ["Ga", 0.5185, 0.5028, 0.0025], ["Ga", 0.665, 0.827, 0.0015], ["Ga", 0.5058, 0.0025, 0.9988], ["Ga", 0.667, 0.3482, 0.0021], ["Ga", 0.8202, 0.6516, 0.0027], ["Ga", 0.8349, 0.1652, 0.9993], ["N", 0.1676, 0.6601, 0.0135], ["N", 0.3328, 0.9948, 0.0126], ["N", 0.1637, 0.1617, 0.0122], ["N", 0.3496, 0.5079, 0.0137], ["N", 0.5024, 0.8354, 0.0137], ["N", 0.4956, 0.3283, 0.0155], ["N", 0.6698, 0.6704, 0.0173], ["N", 0.8334, 0.9982, 0.0128], ["N", 0.6711, 0.1762, 0.0115], ["N", 0.84, 0.4982, 0.0156], ["N", 0.9931, 0.824, 0.0125], ["N", 0.0063, 0.3312, 0.0123], ["Ga", 0.167, 0.6655, 0.0543], ["Ga", 0.3338, 0.9993, 0.0539], ["Ga", 0.1659, 0.1654, 0.0539], ["Ga", 0.336, 0.5022, 0.0546], ["Ga", 0.4999, 0.8333, 0.0542], ["Ga", 0.499, 0.3325, 0.0557], ["Ga", 0.6668, 0.6675, 0.0566], ["Ga", 0.8337, 0.9997, 0.054], ["Ga", 0.6671, 0.1676, 0.0538], ["Ga", 0.8347, 0.4998, 0.0558], ["Ga", 0.9992, 0.8327, 0.0542], ["Ga", 0.0005, 0.333, 0.0541], ["N", 0.0, 0.5, 0.0679], ["N", 0.1667, 0.8333, 0.0679], ["N", 0.0, 0.0, 0.0679], ["N", 0.1667, 0.3333, 0.0679], ["N", 0.3333, 0.6667, 0.0679], ["N", 0.3333, 0.1667, 0.0679], ["N", 0.5, 0.5, 0.0679], ["N", 0.6667, 0.8333, 0.0679], ["N", 0.5, 0.0, 0.0679], ["N", 0.6667, 0.3333, 0.0679], ["N", 0.8333, 0.6667, 0.0679], ["N", 0.8333, 0.1667, 0.0679], ["Ga", 0.0, 0.5, 0.1089], ["Ga", 0.1667, 0.8333, 0.1089], ["Ga", 0.0, 0.0, 0.1089], ["Ga", 0.1667, 0.3333, 0.1089], ["Ga", 0.3333, 0.6667, 0.1089], ["Ga", 0.3333, 0.1667, 0.1089], ["Ga", 0.5, 0.5, 0.1089], ["Ga", 0.6667, 0.8333, 0.1089], ["Ga", 0.5, 0.0, 0.1089], ["Ga", 0.6667, 0.3333, 0.1089], ["Ga", 0.8333, 0.6667, 0.1089], ["Ga", 0.8333, 0.1667, 0.1089], ["N", 0.1667, 0.6667, 0.1223], ["N", 0.3333, 1.0, 0.1223], ["N", 0.1667, 0.1667, 0.1223], ["N", 0.3333, 0.5, 0.1223], ["N", 0.5, 0.8333, 0.1223], ["N", 0.5, 0.3333, 0.1223], ["N", 0.6667, 0.6667, 0.1223], ["N", 0.8333, 1.0, 0.1223], ["N", 0.6667, 0.1667, 0.1223], ["N", 0.8333, 0.5, 0.1223], ["N", 0.0, 0.8333, 0.1223], ["N", 1.0, 0.3333, 0.1223], ["Ga", 0.1667, 0.6667, 0.1634], ["Ga", 0.3333, 1.0, 0.1634], ["Ga", 0.1667, 0.1667, 0.1634], ["Ga", 0.3333, 0.5, 0.1634], ["Ga", 0.5, 0.8333, 0.1634], ["Ga", 0.5, 0.3333, 0.1634], ["Ga", 0.6667, 0.6667, 0.1634], ["Ga", 0.8333, 1.0, 0.1634], ["Ga", 0.6667, 0.1667, 0.1634], ["Ga", 0.8333, 0.5, 0.1634], ["Ga", 0.0, 0.8333, 0.1634], ["Ga", 1.0, 0.3333, 0.1634], ["N", 0.0, 0.5, 0.1768], ["N", 0.1667, 0.8333, 0.1768], ["N", 0.0, 0.0, 0.1768], ["N", 0.1667, 0.3333, 0.1768], ["N", 0.3333, 0.6667, 0.1768], ["N", 0.3333, 0.1667, 0.1768], ["N", 0.5, 0.5, 0.1768], ["N", 0.6667, 0.8333, 0.1768], ["N", 0.5, 0.0, 0.1768], ["N", 0.6667, 0.3333, 0.1768], ["N", 0.8333, 0.6667, 0.1768], ["N", 0.8333, 0.1667, 0.1768], ["Ga", 0.0, 0.5, 0.2178], ["Ga", 0.1667, 0.8333, 0.2178], ["Ga", 0.0, 0.0, 0.2178], ["Ga", 0.1667, 0.3333, 0.2178], ["Ga", 0.3333, 0.6667, 0.2178], ["Ga", 0.3333, 0.1667, 0.2178], ["Ga", 0.5, 0.5, 0.2178], ["Ga", 0.6667, 0.8333, 0.2178], ["Ga", 0.5, 0.0, 0.2178], ["Ga", 0.6667, 0.3333, 0.2178], ["Ga", 0.8333, 0.6667, 0.2178], ["Ga", 0.8333, 0.1667, 0.2178], ["N", 0.1667, 0.6667, 0.2312], ["N", 0.3333, 1.0, 0.2312], ["N", 0.1667, 0.1667, 0.2312], ["N", 0.3333, 0.5, 0.2312], ["N", 0.5, 0.8333, 0.2312], ["N", 0.5, 0.3333, 0.2312], ["N", 0.6667, 0.6667, 0.2312], ["N", 0.8333, 1.0, 0.2312], ["N", 0.6667, 0.1667, 0.2312], ["N", 0.8333, 0.5, 0.2312], ["N", 0.0, 0.8333, 0.2312], ["N", 1.0, 0.3333, 0.2312], ["H", 0.3333, 1.0, 0.2526], ["H", 0.1667, 0.1667, 0.2526], ["H", 0.3333, 0.5, 0.2526], ["H", 0.5, 0.8333, 0.2526], ["H", 0.6667, 0.6667, 0.2526], ["H", 0.6667, 0.1667, 0.2526], ["H", 0.8333, 0.5, 0.2526], ["H", 0.0, 0.8333, 0.2526], ["H", 1.0, 0.3333, 0.2526], ["Y", 0.755, 0.366, 0.7832], ["Y", 0.4455, 0.1233, 0.8271], ["O", 0.5334, 0.2906, 0.7363], ["O", 0.2605, 0.3043, 0.7449], ["O", 0.3713, 0.1886, 0.6278], ["O", 0.7878, 0.5743, 0.8033], ["Y", 0.2878, 0.9751, 0.7727], ["O", 0.6655, 0.7786, 0.9643], ["O", 0.4718, 0.4811, 0.9257], ["O", 0.4916, 0.264, 0.9076], ["O", 0.4669, 0.9814, 0.744], ["O", 0.8416, 0.4095, 0.891], ["Y", 0.0582, 0.1963, 0.9459], ["Y", 0.6969, 0.6458, 0.9343], ["Y", 0.3388, 0.8615, 0.9377], ["O", 0.533, 0.9931, 0.9612], ["O", 0.7328, 0.9147, 0.7505], ["O", 0.9124, 0.6922, 0.9276], ["Ga", 0.0686, 0.0131, 0.8286], ["Y", 0.2026, 0.0036, 0.6492], ["O", 0.6159, 0.8092, 0.8016], ["Y", 0.9569, 0.66, 0.657], ["O", 0.1896, 0.9535, 0.8165], ["Y", 0.1119, 0.3988, 0.8132], ["O", 0.4076, 0.5715, 0.6657], ["O", 0.4947, 0.0605, 0.8693], ["Y", 0.1957, 0.5206, 0.6542], ["Y", 0.2831, 0.8654, 0.7071], ["Ga", 0.8613, 0.3507, 0.643], ["O", 0.6798, 0.1659, 0.6981], ["Y", 0.9598, 0.8916, 0.7091], ["O", 0.5108, 0.3695, 0.6831], ["Y", 0.6492, 0.6558, 0.6512], ["O", 0.5962, 0.5632, 0.755], ["O", 0.6285, 0.3548, 0.8473], ["O", 0.1377, 0.746, 0.7684], ["O", 0.9444, 0.6329, 0.8533], ["O", 0.6731, 0.5124, 0.9758], ["O", 0.2455, 0.9478, 0.9072], ["Y", 0.0437, 0.6842, 0.811], ["O", 0.1841, 0.6216, 0.8345], ["O", 0.6699, 0.6146, 0.8639], ["O", 0.966, 0.4584, 0.7965], ["O", 0.8242, 0.6726, 0.6269], ["Ga", 0.7602, 0.5439, 0.8417], ["O", 0.2012, 0.9904, 0.7325], ["O", 0.4302, 0.2098, 0.7892], ["O", 0.3733, 0.1809, 0.9632], ["O", 0.2281, 0.3722, 0.9635], ["O", 0.0095, 0.3424, 0.6749], ["Y", 0.3603, 0.3588, 0.651], ["Ga", 0.368, 0.1029, 0.8882], ["O", 0.008, 0.9939, 0.8699], ["Y", 0.6305, 0.9977, 0.7821], ["O", 0.1394, 0.8092, 0.6279], ["O", 0.7424, 0.1984, 0.7535], ["Y", 0.4171, 0.7257, 0.8219], ["Y", 0.754, 0.2467, 0.8588], ["Y", 0.6864, 0.9457, 0.9368], ["O", 0.0457, 0.3358, 0.9152], ["O", 0.9901, 0.3329, 0.8543], ["Y", 0.0306, 0.9182, 0.9138], ["Y", 0.9016, 0.3669, 0.71], ["O", 0.0092, 0.5126, 0.6286], ["Y", 0.7509, 0.7546, 0.7774], ["O", 0.4862, 0.8294, 0.9126], ["Y", 0.4842, 0.8388, 0.6459], ["O", 0.8449, 0.1867, 0.6287], ["Ga", 0.5868, 0.1635, 0.7312], ["Ga", 0.0339, 0.6416, 0.9413], ["O", 0.3304, 0.6739, 0.9607], ["Y", 0.775, 0.8397, 0.8581], ["Y", 0.8401, 0.3053, 0.9271], ["O", 0.8188, 0.43, 0.6755], ["O", 0.8426, 0.1522, 0.9599], ["Y", 0.6711, 0.5092, 0.7178], ["O", 0.1732, 0.3457, 0.6286], ["O", 0.028, 0.0152, 0.6278], ["O", 0.1808, 0.17, 0.6768], ["O", 0.7862, 0.8473, 0.9094], ["O", 0.9525, 0.4763, 0.9616], ["O", 0.9951, 0.9838, 0.9588], ["Y", 0.1217, 0.2388, 0.8725], ["O", 0.5251, 0.4908, 0.6231], ["O", 0.8941, 0.8692, 0.8181], ["Y", 0.3181, 0.2052, 0.7136], ["O", 0.1467, 0.801, 0.9626], ["O", 0.3117, 0.6816, 0.6241], ["O", 0.9023, 0.752, 0.7443], ["O", 0.6821, 0.1768, 0.8142], ["O", 0.4637, 0.8454, 0.6908], ["O", 0.8537, 0.997, 0.69], ["Y", 0.4795, 0.4141, 0.8753], ["Y", 0.668, 0.9609, 0.7117], ["O", 0.5072, 0.0266, 0.629], ["O", 0.7267, 0.102, 0.8989], ["O", 0.5801, 0.8473, 0.856], ["O", 0.0884, 0.6217, 0.7106], ["O", 0.6599, 0.8308, 0.6285], ["O", 0.4228, 0.9205, 0.8039], ["O", 0.1605, 0.6416, 0.9154], ["O", 0.7921, 0.6878, 0.6874], ["O", 0.1079, 0.1963, 0.8258], ["O", 0.3721, 0.0584, 0.6834], ["Ga", 0.5579, 0.9473, 0.8827], ["O", 0.0899, 0.8457, 0.6828], ["Y", 0.5608, 0.2112, 0.6601], ["Y", 0.41, 0.3948, 0.7753], ["Y", 0.0562, 0.5417, 0.8741], ["O", 0.3374, 0.5081, 0.8052], ["O", 0.8381, 0.4801, 0.7408], ["Y", 0.283, 0.524, 0.9256], ["Y", 0.9843, 0.1433, 0.6559], ["Ga", 0.379, 0.2838, 0.9338], ["O", 0.3283, 0.1936, 0.86], ["Ga", 0.0031, 0.6571, 0.7411], ["O", 0.7005, 0.3365, 0.6261], ["O", 0.299, 0.4504, 0.8802], ["O", 0.195, 0.1801, 0.9154]]}, "structure_after_r2scan": {"lattice_angstrom": [[9.567, 5.524, 0.0], [-9.567, 5.524, 0.0], [0.0, 0.0, 47.695]], "sites_fractional": [["Ga", 0.0021, 0.5063, 0.588], ["Ga", 0.1619, 0.829, 0.5897], ["Ga", 0.003, 0.0027, 0.589], ["Ga", 0.1671, 0.3374, 0.5889], ["Ga", 0.3309, 0.6698, 0.5862], ["Ga", 0.3403, 0.1733, 0.5884], ["Ga", 0.5041, 0.5021, 0.5856], ["Ga", 0.6677, 0.8367, 0.5886], ["Ga", 0.5009, 0.0095, 0.5897], ["Ga", 0.6701, 0.3371, 0.5876], ["Ga", 0.833, 0.6706, 0.5885], ["Ga", 0.8323, 0.1696, 0.5886], ["N", 0.1643, 0.6685, 0.5736], ["N", 0.33, 0.0001, 0.576], ["N", 0.1709, 0.1723, 0.5755], ["N", 0.3341, 0.5027, 0.5747], ["N", 0.5012, 0.84, 0.5756], ["N", 0.5042, 0.3344, 0.5735], ["N", 0.6688, 0.6726, 0.574], ["N", 0.8355, 0.0039, 0.5758], ["N", 0.6677, 0.1685, 0.5744], ["N", 0.8358, 0.5052, 0.5748], ["N", 0.9999, 0.836, 0.5749], ["N", 0.0006, 0.3373, 0.5754], ["Ga", 0.1657, 0.6672, 0.5334], ["Ga", 0.3326, 0.9995, 0.5347], ["Ga", 0.1675, 0.1675, 0.5345], ["Ga", 0.3329, 0.4999, 0.5338], ["Ga", 0.5008, 0.8351, 0.5344], ["Ga", 0.5005, 0.3327, 0.5333], ["Ga", 0.6678, 0.6681, 0.5336], ["Ga", 0.8339, 0.0006, 0.5345], ["Ga", 0.6666, 0.1664, 0.5339], ["Ga", 0.8338, 0.501, 0.534], ["Ga", 0.0001, 0.8337, 0.5343], ["Ga", 0.0002, 0.334, 0.5343], ["N", 0.0, 0.5, 0.5204], ["N", 0.1667, 0.8333, 0.5204], ["N", 0.0, 0.0, 0.5204], ["N", 0.1667, 0.3333, 0.5204], ["N", 0.3333, 0.6667, 0.5204], ["N", 0.3333, 0.1667, 0.5204], ["N", 0.5, 0.5, 0.5204], ["N", 0.6667, 0.8333, 0.5204], ["N", 0.5, 0.0, 0.5204], ["N", 0.6667, 0.3333, 0.5204], ["N", 0.8333, 0.6667, 0.5204], ["N", 0.8333, 0.1667, 0.5204], ["Ga", 0.0, 0.5, 0.4794], ["Ga", 0.1667, 0.8333, 0.4794], ["Ga", 0.0, 0.0, 0.4794], ["Ga", 0.1667, 0.3333, 0.4794], ["Ga", 0.3333, 0.6667, 0.4794], ["Ga", 0.3333, 0.1667, 0.4794], ["Ga", 0.5, 0.5, 0.4794], ["Ga", 0.6667, 0.8333, 0.4794], ["Ga", 0.5, 0.0, 0.4794], ["Ga", 0.6667, 0.3333, 0.4794], ["Ga", 0.8333, 0.6667, 0.4794], ["Ga", 0.8333, 0.1667, 0.4794], ["N", 0.1667, 0.6667, 0.4659], ["N", 0.3333, 1.0, 0.4659], ["N", 0.1667, 0.1667, 0.4659], ["N", 0.3333, 0.5, 0.4659], ["N", 0.5, 0.8333, 0.4659], ["N", 0.5, 0.3333, 0.4659], ["N", 0.6667, 0.6667, 0.4659], ["N", 0.8333, 1.0, 0.4659], ["N", 0.6667, 0.1667, 0.4659], ["N", 0.8333, 0.5, 0.4659], ["N", 0.0, 0.8333, 0.4659], ["N", 1.0, 0.3333, 0.4659], ["Ga", 0.1667, 0.6667, 0.4249], ["Ga", 0.3333, 1.0, 0.4249], ["Ga", 0.1667, 0.1667, 0.4249], ["Ga", 0.3333, 0.5, 0.4249], ["Ga", 0.5, 0.8333, 0.4249], ["Ga", 0.5, 0.3333, 0.4249], ["Ga", 0.6667, 0.6667, 0.4249], ["Ga", 0.8333, 1.0, 0.4249], ["Ga", 0.6667, 0.1667, 0.4249], ["Ga", 0.8333, 0.5, 0.4249], ["Ga", 0.0, 0.8333, 0.4249], ["Ga", 1.0, 0.3333, 0.4249], ["N", 0.0, 0.5, 0.4115], ["N", 0.1667, 0.8333, 0.4115], ["N", 0.0, 0.0, 0.4115], ["N", 0.1667, 0.3333, 0.4115], ["N", 0.3333, 0.6667, 0.4115], ["N", 0.3333, 0.1667, 0.4115], ["N", 0.5, 0.5, 0.4115], ["N", 0.6667, 0.8333, 0.4115], ["N", 0.5, 0.0, 0.4115], ["N", 0.6667, 0.3333, 0.4115], ["N", 0.8333, 0.6667, 0.4115], ["N", 0.8333, 0.1667, 0.4115], ["Ga", 0.0, 0.5, 0.3705], ["Ga", 0.1667, 0.8333, 0.3705], ["Ga", 0.0, 0.0, 0.3705], ["Ga", 0.1667, 0.3333, 0.3705], ["Ga", 0.3333, 0.6667, 0.3705], ["Ga", 0.3333, 0.1667, 0.3705], ["Ga", 0.5, 0.5, 0.3705], ["Ga", 0.6667, 0.8333, 0.3705], ["Ga", 0.5, 0.0, 0.3705], ["Ga", 0.6667, 0.3333, 0.3705], ["Ga", 0.8333, 0.6667, 0.3705], ["Ga", 0.8333, 0.1667, 0.3705], ["N", 0.1667, 0.6667, 0.357], ["N", 0.3333, 1.0, 0.357], ["N", 0.1667, 0.1667, 0.357], ["N", 0.3333, 0.5, 0.357], ["N", 0.5, 0.8333, 0.357], ["N", 0.5, 0.3333, 0.357], ["N", 0.6667, 0.6667, 0.357], ["N", 0.8333, 1.0, 0.357], ["N", 0.6667, 0.1667, 0.357], ["N", 0.8333, 0.5, 0.357], ["N", 0.0, 0.8333, 0.357], ["N", 1.0, 0.3333, 0.357], ["H", 0.3333, 1.0, 0.3356], ["H", 0.1667, 0.1667, 0.3356], ["H", 0.3333, 0.5, 0.3356], ["H", 0.5, 0.8333, 0.3356], ["H", 0.6667, 0.6667, 0.3356], ["H", 0.6667, 0.1667, 0.3356], ["H", 0.8333, 0.5, 0.3356], ["H", 0.0, 0.8333, 0.3356], ["H", 1.0, 0.3333, 0.3356], ["Ga", 0.9972, 0.4928, 0.9995], ["Ga", 0.1595, 0.8223, 0.0002], ["Ga", 0.9932, 0.9869, 0.9978], ["Ga", 0.1821, 0.3412, 0.001], ["Ga", 0.3359, 0.6665, 0.9979], ["Ga", 0.331, 0.1614, 0.9997], ["Ga", 0.5165, 0.5014, 0.0019], ["Ga", 0.6624, 0.8242, 0.0013], ["Ga", 0.5016, 0.9993, 0.9981], ["Ga", 0.6652, 0.3455, 0.0019], ["Ga", 0.818, 0.6501, 0.0024], ["Ga", 0.8311, 0.1618, 0.999], ["N", 0.1647, 0.6578, 0.0132], ["N", 0.3298, 0.9923, 0.0123], ["N", 0.1619, 0.1606, 0.0121], ["N", 0.3473, 0.5061, 0.0132], ["N", 0.4998, 0.8333, 0.0133], ["N", 0.4945, 0.3272, 0.0152], ["N", 0.6679, 0.668, 0.0172], ["N", 0.831, 0.9959, 0.0127], ["N", 0.6677, 0.1728, 0.0112], ["N", 0.8374, 0.4966, 0.0154], ["N", 0.9914, 0.8223, 0.0125], ["N", 0.0034, 0.3288, 0.0119], ["Ga", 0.1667, 0.6653, 0.054], ["Ga", 0.3333, 0.9988, 0.0537], ["Ga", 0.1656, 0.1653, 0.0537], ["Ga", 0.3359, 0.5021, 0.0543], ["Ga", 0.4995, 0.833, 0.054], ["Ga", 0.4988, 0.3324, 0.0555], ["Ga", 0.6667, 0.6673, 0.0565], ["Ga", 0.8333, 0.9993, 0.0538], ["Ga", 0.6665, 0.1671, 0.0537], ["Ga", 0.8346, 0.4999, 0.0556], ["Ga", 0.9989, 0.8324, 0.0541], ["Ga", 0.0003, 0.3328, 0.0538], ["N", 0.0, 0.5, 0.0679], ["N", 0.1667, 0.8333, 0.0679], ["N", 0.0, 0.0, 0.0679], ["N", 0.1667, 0.3333, 0.0679], ["N", 0.3333, 0.6667, 0.0679], ["N", 0.3333, 0.1667, 0.0679], ["N", 0.5, 0.5, 0.0679], ["N", 0.6667, 0.8333, 0.0679], ["N", 0.5, 0.0, 0.0679], ["N", 0.6667, 0.3333, 0.0679], ["N", 0.8333, 0.6667, 0.0679], ["N", 0.8333, 0.1667, 0.0679], ["Ga", 0.0, 0.5, 0.1089], ["Ga", 0.1667, 0.8333, 0.1089], ["Ga", 0.0, 0.0, 0.1089], ["Ga", 0.1667, 0.3333, 0.1089], ["Ga", 0.3333, 0.6667, 0.1089], ["Ga", 0.3333, 0.1667, 0.1089], ["Ga", 0.5, 0.5, 0.1089], ["Ga", 0.6667, 0.8333, 0.1089], ["Ga", 0.5, 0.0, 0.1089], ["Ga", 0.6667, 0.3333, 0.1089], ["Ga", 0.8333, 0.6667, 0.1089], ["Ga", 0.8333, 0.1667, 0.1089], ["N", 0.1667, 0.6667, 0.1223], ["N", 0.3333, 1.0, 0.1223], ["N", 0.1667, 0.1667, 0.1223], ["N", 0.3333, 0.5, 0.1223], ["N", 0.5, 0.8333, 0.1223], ["N", 0.5, 0.3333, 0.1223], ["N", 0.6667, 0.6667, 0.1223], ["N", 0.8333, 1.0, 0.1223], ["N", 0.6667, 0.1667, 0.1223], ["N", 0.8333, 0.5, 0.1223], ["N", 0.0, 0.8333, 0.1223], ["N", 1.0, 0.3333, 0.1223], ["Ga", 0.1667, 0.6667, 0.1634], ["Ga", 0.3333, 1.0, 0.1634], ["Ga", 0.1667, 0.1667, 0.1634], ["Ga", 0.3333, 0.5, 0.1634], ["Ga", 0.5, 0.8333, 0.1634], ["Ga", 0.5, 0.3333, 0.1634], ["Ga", 0.6667, 0.6667, 0.1634], ["Ga", 0.8333, 1.0, 0.1634], ["Ga", 0.6667, 0.1667, 0.1634], ["Ga", 0.8333, 0.5, 0.1634], ["Ga", 0.0, 0.8333, 0.1634], ["Ga", 1.0, 0.3333, 0.1634], ["N", 0.0, 0.5, 0.1768], ["N", 0.1667, 0.8333, 0.1768], ["N", 0.0, 0.0, 0.1768], ["N", 0.1667, 0.3333, 0.1768], ["N", 0.3333, 0.6667, 0.1768], ["N", 0.3333, 0.1667, 0.1768], ["N", 0.5, 0.5, 0.1768], ["N", 0.6667, 0.8333, 0.1768], ["N", 0.5, 0.0, 0.1768], ["N", 0.6667, 0.3333, 0.1768], ["N", 0.8333, 0.6667, 0.1768], ["N", 0.8333, 0.1667, 0.1768], ["Ga", 0.0, 0.5, 0.2178], ["Ga", 0.1667, 0.8333, 0.2178], ["Ga", 0.0, 0.0, 0.2178], ["Ga", 0.1667, 0.3333, 0.2178], ["Ga", 0.3333, 0.6667, 0.2178], ["Ga", 0.3333, 0.1667, 0.2178], ["Ga", 0.5, 0.5, 0.2178], ["Ga", 0.6667, 0.8333, 0.2178], ["Ga", 0.5, 0.0, 0.2178], ["Ga", 0.6667, 0.3333, 0.2178], ["Ga", 0.8333, 0.6667, 0.2178], ["Ga", 0.8333, 0.1667, 0.2178], ["N", 0.1667, 0.6667, 0.2312], ["N", 0.3333, 1.0, 0.2312], ["N", 0.1667, 0.1667, 0.2312], ["N", 0.3333, 0.5, 0.2312], ["N", 0.5, 0.8333, 0.2312], ["N", 0.5, 0.3333, 0.2312], ["N", 0.6667, 0.6667, 0.2312], ["N", 0.8333, 1.0, 0.2312], ["N", 0.6667, 0.1667, 0.2312], ["N", 0.8333, 0.5, 0.2312], ["N", 0.0, 0.8333, 0.2312], ["N", 1.0, 0.3333, 0.2312], ["H", 0.3333, 1.0, 0.2526], ["H", 0.1667, 0.1667, 0.2526], ["H", 0.3333, 0.5, 0.2526], ["H", 0.5, 0.8333, 0.2526], ["H", 0.6667, 0.6667, 0.2526], ["H", 0.6667, 0.1667, 0.2526], ["H", 0.8333, 0.5, 0.2526], ["H", 0.0, 0.8333, 0.2526], ["H", 1.0, 0.3333, 0.2526], ["Y", 0.7452, 0.3607, 0.7822], ["Y", 0.4347, 0.1204, 0.8261], ["O", 0.524, 0.2891, 0.7361], ["O", 0.2544, 0.3073, 0.7433], ["O", 0.3644, 0.1887, 0.6275], ["O", 0.7774, 0.5676, 0.8021], ["Y", 0.2686, 0.969, 0.7727], ["O", 0.6546, 0.7724, 0.9641], ["O", 0.4616, 0.4731, 0.9247], ["O", 0.4771, 0.2535, 0.9068], ["O", 0.4505, 0.9779, 0.7434], ["O", 0.8267, 0.3992, 0.8909], ["Y", 0.0489, 0.1898, 0.9461], ["Y", 0.6863, 0.6379, 0.9344], ["Y", 0.3273, 0.8528, 0.9367], ["O", 0.5204, 0.9864, 0.9602], ["O", 0.7231, 0.9114, 0.7496], ["O", 0.9018, 0.6838, 0.9267], ["Ga", 0.0467, 0.0002, 0.8289], ["Y", 0.1942, 0.004, 0.6491], ["O", 0.5863, 0.7954, 0.7979], ["Y", 0.9512, 0.6582, 0.658], ["O", 0.16, 0.935, 0.8151], ["Y", 0.0974, 0.39, 0.8134], ["O", 0.4044, 0.5751, 0.6646], ["O", 0.4826, 0.0538, 0.8685], ["Y", 0.1893, 0.5216, 0.6545], ["Y", 0.2706, 0.8641, 0.7072], ["Ga", 0.8548, 0.3486, 0.6426], ["O", 0.6661, 0.1617, 0.6975], ["Y", 0.9458, 0.8892, 0.7093], ["O", 0.5029, 0.3683, 0.6829], ["Y", 0.645, 0.6546, 0.6508], ["O", 0.5823, 0.5595, 0.7549], ["O", 0.6135, 0.3467, 0.8461], ["O", 0.1232, 0.7385, 0.7667], ["O", 0.9274, 0.6198, 0.8519], ["O", 0.6707, 0.5123, 0.9749], ["O", 0.2325, 0.9371, 0.9062], ["Y", 0.031, 0.6743, 0.8097], ["O", 0.1679, 0.6121, 0.8338], ["O", 0.6513, 0.6047, 0.8623], ["O", 0.956, 0.4494, 0.7946], ["O", 0.8206, 0.6705, 0.6269], ["Ga", 0.744, 0.5362, 0.8404], ["O", 0.1868, 0.9889, 0.7321], ["O", 0.4043, 0.1984, 0.7885], ["O", 0.3647, 0.1756, 0.9628], ["O", 0.2213, 0.367, 0.9627], ["O", 0.9995, 0.3408, 0.6744], ["Y", 0.3542, 0.3602, 0.6509], ["Ga", 0.3542, 0.0934, 0.8874], ["O", 0.9956, 0.9844, 0.8705], ["Y", 0.6128, 0.9916, 0.7815], ["O", 0.1343, 0.8096, 0.6279], ["O", 0.7285, 0.1911, 0.7524], ["Y", 0.4006, 0.7188, 0.8213], ["Y", 0.7388, 0.2391, 0.8582], ["Y", 0.6729, 0.9374, 0.9364], ["O", 0.0337, 0.3238, 0.9145], ["O", 0.9738, 0.3246, 0.854], ["Y", 0.0216, 0.9115, 0.9143], ["Y", 0.8855, 0.3599, 0.7089], ["O", 0.0032, 0.5113, 0.6283], ["Y", 0.7349, 0.7505, 0.777], ["O", 0.4739, 0.8204, 0.9113], ["Y", 0.478, 0.8356, 0.6461], ["O", 0.8425, 0.1866, 0.6278], ["Ga", 0.5728, 0.159, 0.7308], ["Ga", 0.0225, 0.6335, 0.941], ["O", 0.3225, 0.6682, 0.96], ["Y", 0.7614, 0.8311, 0.8599], ["Y", 0.8301, 0.2962, 0.9266], ["O", 0.806, 0.4241, 0.6745], ["O", 0.8314, 0.1434, 0.9596], ["Y", 0.6595, 0.5081, 0.718], ["O", 0.1687, 0.3489, 0.6283], ["O", 0.0224, 0.0179, 0.6272], ["O", 0.1739, 0.1725, 0.6762], ["O", 0.7741, 0.8388, 0.9097], ["O", 0.9435, 0.4681, 0.9612], ["O", 0.9883, 0.9779, 0.9589], ["Y", 0.1065, 0.2299, 0.8724], ["O", 0.52, 0.4891, 0.6229], ["O", 0.8669, 0.8645, 0.8188], ["Y", 0.309, 0.2032, 0.7131], ["O", 0.1366, 0.7938, 0.962], ["O", 0.3056, 0.6804, 0.6238], ["O", 0.8853, 0.7441, 0.7435], ["O", 0.6669, 0.1726, 0.8131], ["O", 0.4499, 0.843, 0.6906], ["O", 0.8371, 0.99, 0.6887], ["Y", 0.4651, 0.4043, 0.875], ["Y", 0.655, 0.958, 0.7115], ["O", 0.5015, 0.0234, 0.6287], ["O", 0.7154, 0.0933, 0.8983], ["O", 0.5744, 0.8494, 0.854], ["O", 0.0709, 0.6225, 0.7076], ["O", 0.6522, 0.8269, 0.6276], ["O", 0.4059, 0.917, 0.8034], ["O", 0.1474, 0.6318, 0.9148], ["O", 0.7844, 0.6833, 0.6871], ["O", 0.0892, 0.1849, 0.826], ["O", 0.3622, 0.0581, 0.6832], ["Ga", 0.5464, 0.9411, 0.8818], ["O", 0.0786, 0.8499, 0.6824], ["Y", 0.5525, 0.2105, 0.6597], ["Y", 0.3957, 0.391, 0.7749], ["Y", 0.0405, 0.5341, 0.8735], ["O", 0.3204, 0.5001, 0.8046], ["O", 0.8263, 0.4744, 0.7397], ["Y", 0.2721, 0.5162, 0.9247], ["Y", 0.976, 0.1413, 0.656], ["Ga", 0.368, 0.2764, 0.9334], ["O", 0.3141, 0.1839, 0.8592], ["Ga", 0.9883, 0.6517, 0.7397], ["O", 0.6928, 0.3304, 0.6253], ["O", 0.2856, 0.441, 0.8796], ["O", 0.1839, 0.1723, 0.9153]]}, "definitions": "The barrier for holes is the channel's valence edge less the insulator's, and that for electrons is the insulator's conduction edge less the channel's. By our own rule, the glass's valence edge passes over one filled level for every 20 anions, which in oxides usually puts it 0.2 to 0.7 eV under the highest, and with nitrogen can put it further. Its conduction edge passes over up to as many empty levels that are spread over fewer than ten atoms.", "run_times": ["r²SCAN and HSE06 on the channel's crystal (4 atoms): 11 s on 16 vCPUs (Intel Xeon).", "melt, quench and vibrations of the glass with PET-MAD, 6 runs (100 atoms): 1,269 to 1,953 s each on 4 vCPUs (AMD EPYC).", "r²SCAN relaxation of the glass in the DFT code, 6 runs (100 atoms): 99 to 642 s each on 16 vCPUs (AMD EPYC, Intel Xeon).", "levels of the glass in the DFT code, once with HSE06 and twice with dielectric-dependent PBE0, 6 runs (100 atoms): 203 to 307 s each on 16 vCPUs (AMD EPYC).", "melt and quench of the insulator on the channel with PET-MAD, 10 runs (287 atoms): 715 to 1,841 s each on 16 vCPUs (AMD EPYC, Intel Xeon).", "r²SCAN relaxation of the stack in the DFT code, 10 runs (377 atoms): 333 to 1,041 s each on 16 vCPUs (AMD EPYC, Intel Xeon)."]}